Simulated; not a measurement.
{"formula": "Lu2Ti4O11", "space_group": "C2/c", "property": "point defect", "of": {"defect": "Zr on Lu's site"}, "method": {"name": "r²SCAN supercell at one k-point, searched from several starting structures in PBEsol, corrected for its size, and set against HSE06's band edges", "program": "VASP 6.6.1, with our DFT code for the band edges and the permittivity, our DFT code for the search for higher spins, and pydefect 0.10.1 for the correction"}, "notes": ["Charges from +1 to −1 were calculated, in a supercell of 102 atoms whose images lie 10.0 Å apart. There, at one mean-value k-point, away from Γ, VASP relaxed ten defect structures with PBEsol, and then, with r²SCAN, the best at each charge that the defect held. A relaxation stops, often at its first step in the second functional, once it is predicted to gain under 4 meV more in the first or 8 meV in the second, and that gain is counted. One that runs out of steps may have up to 50 meV left. The size correction (after Kumagai and Oba) uses a static permittivity of 18 to 47 by axis.", "The remaining notes are on the crystal's structure and ground state.", "In a wide-gap oxide of Ti, V, Nb, Ta, Mo or W, the gap in r²SCAN is typically 0 to 15% below the measured edge of absorption, by our tests."], "caution": "Some of these results are doubtful; see the notes after them.", "values": {"host_band_gap_eV": 4.81, "stable_charges": [1, 0], "further_charges_may_be_stable": true, "transition_levels": [{"charges": "+1/0", "above_valence_band_eV": 4.15, "below_conduction_band_eV": 0.65}], "formation_energy_with_fermi_level_at_valence_band_top_eV": {"+1": -3.63, "0": 0.52}, "formation_energy_with_fermi_level_in_mid_gap_eV": -1.23, "growth_for_these_energies": {"favours_the_defect": "most", "chemical_potentials_from_elements_at_0_K_eV": {"Zr": -3.65, "Lu": -4.23}, "in_equilibrium_with": ["solid Lu₂Ti₂O₇ (structure by analogy)", "solid ZrO₂ from the Materials Project", "solid Lu₃Ti₄O₁₂ (structure by analogy)"]}, "unpaired_electrons": {"+1": 0, "0": 1}, "capture_of_a_carrier": {"charge_before": 0, "captures": "hole", "zero_phonon_line_eV": 4.15, "relaxation_energy_eV": 0.37, "mean_phonon_energy_meV": 79, "huang_rhys_factor": null, "classical_barrier_to_nonradiative_capture_eV": null, "emission_peak_if_radiative_eV": 3.79, "emission_width_at_300_K_eV": 0.42}}, "structure": {"cell": {"a": 13.235, "b": 4.991, "c": 12.79, "beta": 111.08}, "sites": [["Lu", "8f", 0.1883, -0.0021, 0.1156], ["Ti", "8f", 0.0319, 0.4815, 0.4031], ["Ti", "8f", 0.1118, 0.0161, 0.8236], ["O", "4e", 0, 0.6819, 0.25], ["O", "8f", 0.0427, 0.1607, 0.1681], ["O", "8f", 0.0763, 0.3504, 0.5551], ["O", "8f", 0.1275, 0.2024, 0.9545], ["O", "8f", 0.1641, 0.3103, 0.39], ["O", "8f", 0.2202, 0.1539, 0.7885]], "relaxed_in": "r²SCAN", "starting_structure": "a guess, made by putting other elements into another crystal's structure, and relaxing or resizing it with learned potentials"}, "ground_state": {"method": "r²SCAN", "program": "our DFT code", "energy_above_hull_meV_per_atom": 5, "magnetic_order": "none"}, "notes_on_the_results": {"notes": ["Aligned by the mean electrostatic potential, HSE06's valence-band top lies 0.70 eV below r²SCAN's, and its conduction-band bottom 0.59 eV above r²SCAN's, whose gap is 3.51 eV with the supercell's settings. Unless it is said below, a deep level stays put while those edges move, so its depth changes by that edge's shift.", "At a charge of +1, it has 6 O at 2.08 to 2.28 Å, where Lu had 6 O at 2.18 to 2.40 Å. At a charge of 0, with one unpaired electron and 61% of the atoms' spin on four Ti, it has 6 O at 2.05 to 2.28 Å, where Lu had 6 O at 2.18 to 2.40 Å. At a charge of −1, with two unpaired electrons and 67% of the atoms' spin on three Ti, it has 6 O at 2.04 to 2.28 Å, where Lu had 6 O at 2.18 to 2.40 Å.", "These energies put the crystal 5 meV per atom above its competing phases of other formulas, which is within the functional's error, so it is taken as level with them, which narrows the chemical potentials' range or fixes them.", "Where a closed shell's last filled and first empty orbitals lay close in energy and were at least partly localised, our DFT code relaxed it in r²SCAN both without spin and as a triplet. For the charge of −1, where they lay 0.04 eV apart, the triplet was then relaxed in VASP too, and there it lies 1.37 eV lower than the closed shell once the spread carriers have moved with the band edges (0.19 eV lower before), and so takes its place. No state with opposed spins and no net moment was sought.", "At a charge of 0 the defect can capture a hole from the valence-band top, which frees 4.15 eV. The atoms then move, by 0.8 amu^½ Å in mass-weighted distance, and give 0.37 eV to phonons, so the emission peaks at 3.79 eV. Of that relaxation, 0.22 eV is the correction for the cell's size, mostly for the ions' polarisation beyond it. The motion and its forces are only those within the cell. By the forces that set off that motion, the phonons' mean energy is 79 meV. That makes the band 0.40 eV wide at half its height in the cold, and 0.42 eV at 300 K. The classical barrier to capture and the Huang–Rhys factor are too sensitive to the small forces that were left on the initial structure to be given. Any error in HSE06's gap passes into these energies. Stiff modes rule the phonons' mean energy, so a Huang–Rhys factor made from it would be a lower bound. This isn't the light of a transition within Zr's own d or f shells, which wasn't calculated. The hole is taken from its band's edge, though by this method it first traps itself in this crystal, by 0.67 eV, which would lower the zero-phonon line by as much. In our tests in GaN, this method's emission peaks were 0.15 to 0.9 eV too low.", "Where Zr has a partly filled d or f shell, its levels are less sure, since r²SCAN misplaces such a shell. At a charge of −1 the extra electrons spread widely from each of the search's usual starting structures that settled in PBEsol, whose conduction band lies too low. So four distorted starting structures were relaxed again at a k-point where that band lies 0.08 eV higher. None gave a settled structure with those electrons localised in the gap. The triplet at that charge comes from a separate test. A DX centre isn't ruled out.", "At a charge of −1, but for the move of the conduction-band bottom to HSE06's, electrons are bound hardly more deeply than in the perfect crystal, if at all, and may lie on the host. So that charge isn't counted. Whether a charge more negative than 0 is stable isn't known, since that turns on an energy that this method can't give.", "These numbers aren't settled, and are only for information. With the Fermi level at the valence-band top, the formation energy came out at 4.69 eV at a charge of −1. Counted from the valence-band top, the runs put the level (0/−1) at 4.17 eV.", "O₂ is taken as no richer than at 1000 K and 1 bar, and all else is at 0 K. With the Fermi level less than 3.63 eV above the valence-band top its energy is below zero, so it would form until it had pushed the Fermi level back.", "Each charge's spin was chosen at a k-point that splits degenerate levels, and in PBEsol unless another came close there or a triplet was run as above, so a higher one may be the true one. Only the nearest neighbours are listed, so longer bonds may be left out. In such a compound of Ti, HSE06's gap may be too wide as well as too narrow, and the levels' depths err with it. The edges' error also passes into the formation energies of charged states, and of those with a shallow or localised carrier."], "on_the_method": {"known_error": "Twenty donors' levels were 0.15 eV from measured ones on average, but the seven deeper than 0.1 eV were 0.4 off and the worst 1.4; formation energies were 0.5 eV off for Schottky and Frenkel pairs, nearly all in halides, and a like calculation of neutral oxygen vacancies was 0.8 eV off."}}, "run_times": {"this_property": ["Our DFT code, r²SCAN single point (34 atoms, 30 k-points): 36 s on 4 vCPUs (Intel Xeon).", "Our DFT code, HSE06 single point with band energies (34 atoms, 25 k-points, bands at 5 k-points): 3.6 min on 16 vCPUs (AMD EPYC).", "Our DFT code, r²SCAN single point with band energies (34 atoms, 54 k-points, bands at 4 k-points): 7 s on 16 vCPUs (AMD EPYC).", "Our DFT code, r²SCAN DFPT Γ-point phonons, permittivity and Born charges with their ground state (34 atoms, 30 k-points, further k-points of its own for the field's response): 2.1 min on 16 vCPUs (AMD EPYC).", "pydefect, finite-size charge corrections, 22 runs: 2 to 4 s each on 4 vCPUs, summing to 57 s.", "Our DFT code, r²SCAN relaxation of a supercell's atoms, to compare its spins, 2 runs (102 atoms, 1 k-point): 5.7 min (3 steps) and 15 min (spin-polarised, 8 steps) on 4 vCPUs (Intel Xeon).", "Its runs, timed or not, include those on the perfect crystal, and any on an element, but not those behind its hull of competing phases."]}}